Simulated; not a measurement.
{"formula": "YbOsO3", "space_group": "Cmcm", "property": "Bader charges", "method": {"name": "r²SCAN, with Bader's analysis of the density", "program": "our DFT code", "known_error": "In our tests on over 100 crystals, our DFT code's and VASP's mean charges of an element differed by 0.01 e in the median, and by about 0.3 e at most, in perchlorates, where our DFT code's match a calculation with all the electrons."}, "notes": ["A Bader charge is not an oxidation state: in a salt it's usually smaller, and in an alloy it also counts how the atoms share the space.", "Our own script averages the atoms' charges, and gives any maximum of the density on a bond between two like atoms of a non-metal or metalloid to those atoms.", "Electrons between the atoms, as in an electride, count as an atom's unless the density has a maximum there.", "The values leave out spin–orbit coupling.", "The remaining notes are on the crystal's structure and ground state.", "r²SCAN binds trivalent Yb too weakly, by about 0.6 eV for each Yb atom beyond its usual error, and divalent YbCl₂ by 0.4, in our tests against measurement. It also puts Yb's filled 4f levels too high, which narrows the gap of a compound of divalent Yb or closes it.", "The magnetic orders were compared without spin–orbit coupling, which is strong on Os, and can change which is lowest.", "r²SCAN can give a metal moments that are too large, or that the real one lacks, and can choose the wrong order."], "caution": "The crystal's structure or ground state is in some doubt; see the notes after the results.", "values": {"mean_charges_e": {"Yb": 1.91, "Os": 1.69, "O": -1.2}, "mean_basin_volumes_Å3": {"Yb": 12.0, "Os": 12.4, "O": 10.6}}, "structure": {"cell": {"a": 3.242, "b": 9.586, "c": 7.248}, "sites": [["Yb", "4c", 0, 0.2428, 0.25], ["Os", "4a", 0, 0, 0], ["O", "4c", 0, 0.9139, 0.25], ["O", "8f", 0, 0.3705, 0.5514]], "relaxed_in": "r²SCAN", "starting_structure": "a calculated one from the Alexandria database"}, "ground_state": {"method": "r²SCAN", "program": "our DFT code", "energy_above_hull_meV_per_atom": 171, "magnetic_order": "ferrimagnetic", "kind_of_order_is_decided_in_this_method": false}, "notes_on_the_results": {"notes": ["The remaining notes are on the crystal's structure and ground state.", "The magnetic order is undecided, since the lowest states are too close to rank with confidence.", "With an open 4f shell on Yb, the crystal may really have a gap: in our tests r²SCAN left none in NaYbS₂, to which HSE06 gave 2.2 eV."]}, "run_times": {"this_property": ["Our DFT code, r²SCAN single point with Bader charges (10 atoms, 800 k-points, spin-polarised): 3.4 min on 16 vCPUs (Intel Xeon)."]}}